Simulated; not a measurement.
{"formula": "VFe6Sn", "space_group": "P4/mmm", "property": "Mössbauer parameters", "of": {"nucleus": "119Sn"}, "method": {"name": "r²SCAN", "program": "dft", "known_error": "In our tests its isomer shifts missed 27 measured ones by 0.12 mm/s on average, and its splittings were typically a quarter off, and too large for tin(II)."}, "notes": ["The parameters are for atoms at rest. Velocities are for the γ ray of 23.87 keV. The splitting has the sign of eQVzz, for the excited level's tabulated quadrupole moment Q of −132 mb (Stone, IAEA, INDC(NDS)-0833, 2021).", "The hyperfine field rests on the calculated magnetic order, leaves out its orbital and dipolar parts, and isn't given as a value. At Sb in Pd₂MnSb it was 15% too large (Phys. Rev. C 13, OSTI 7362589).", "The isomer shift is against CaSnO₃ or SnO₂, from the density at the nucleus by a straight line that is fitted to the measured shifts of 27 sites. How well it ranks similar crystals hasn't been tested.", "Spin–orbit coupling is left out, which can move the gradients at and beside Sn. In our tests it moved some heavy elements' by next to nothing, and Bi's in Bi₂Se₃ by over half.", "The gradients are those of the magnetic state, whose order, uneven filling of the orbitals or slight distortion can give a site a gradient or an asymmetry that the structure's symmetry forbids.", "The remaining notes are on the crystal's structure and ground state.", "r²SCAN puts the magnetic metals Cr, Fe and Co too low in energy beside many of their compounds, so one that has been made can seem unstable, most of all where that element is among its competing phases. r²SCAN puts grey tin, the reference for Sn, about 0.1 eV per atom too far below white tin, the metal (against the real difference in Mehl et al., arXiv:2010.07168). So a metal's formation energy can be about 0.1 eV too high for each Sn atom, as our fit to measured intermetallics also finds, with a wide scatter. That changes its energy above the hull only where elemental Sn is a competing phase.", "r²SCAN can give a metal moments that are too large, or that the real one lacks, and can choose the wrong order."], "values": {"sites": {"Sn": {"isomer_shift_mm_per_s": 1.32, "quadrupole_splitting_mm_per_s": -0.1, "Vzz_1e21_V_per_m2": 1.16, "asymmetry": 0, "Vzz_axis": "along c", "contact_hyperfine_field_T": null}}}, "structure": {"cell": {"a": 4.189, "c": 5.904}, "sites": [["V", "1a", 0, 0, 0], ["Fe", "1b", 0, 0, 0.5], ["Fe", "1c", 0.5, 0.5, 0], ["Fe", "4i", 0, 0.5, 0.2329], ["Sn", "1d", 0.5, 0.5, 0.5]], "relaxed_in": "r²SCAN", "starting_structure": "a calculated one from the Open Quantum Materials Database"}, "ground_state": {"method": "r²SCAN", "program": "dft", "energy_above_hull_meV_per_atom": 86, "magnetic_order": "ferrimagnetic"}, "notes_on_the_results": {"notes": ["At Sn, a coarser mesh of k-points changes the quadrupole splitting by 0.01 mm/s.", "At Sn the calculation gives a contact hyperfine field of −1.9 T, counted as positive along the crystal's net spin moment.", "By Löwdin's projections, Sn's valence shell holds 1.44 s and 3.52 p electrons, of which the p orbital along the axis of Vzz holds 1.13 electrons, and the two across it 1.19 each on average. These counts move charge from anions to cations, so they compare only between sites with like neighbours, and to about 0.03 electron. In our tests an imbalance of under 0.2 electron followed the gradient poorly. In a few test crystals an s electron was worth about +3.6 mm/s of shift, and a p electron −0.4."]}, "run_times": {"this_property": ["r²SCAN single point with electric field gradients, 2 runs (8 atoms, spin-polarised): 35 s (1,792 k-points) and 79 s (3,872 k-points) on 16 vCPUs (AMD EPYC).", "r²SCAN single point (8 atoms, 864 k-points, spin-polarised): 98 s on 4 vCPUs (AMD EPYC).", "Together these used 37 vCPU-minutes."]}}